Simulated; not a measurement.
{"formula": "CuAuAl4", "space_group": "P4/mmm", "property": "Mössbauer parameters", "of": {"nucleus": "197Au"}, "method": {"name": "r²SCAN", "program": "dft", "known_error": "Those of linear gold(I) were 11 to 38% too small, and those of square-planar gold(III) up to 1.9 mm/s off, most of all where the measured one is near zero."}, "notes": ["Spin–orbit coupling is left out, which can move the gradients at and beside Au. In our tests it moved some heavy elements' by next to nothing, and Bi's in Bi₂Se₃ by over half.", "The line was fitted to shifts from −1.47 to +2.45 mm/s, so one outside that range may be further off."], "values": {"sites": {"Au": {"isomer_shift_mm_per_s": null, "quadrupole_splitting_mm_per_s": -1.01, "Vzz_1e21_V_per_m2": -9.48, "asymmetry": 0, "Vzz_axis": "along c"}}}, "structure": {"cell": {"a": 4.121, "c": 5.977}, "sites": [["Cu", "1a", 0, 0, 0], ["Au", "1d", 0.5, 0.5, 0.5], ["Al", "4i", 0, 0.5, 0.2333]], "relaxed_in": "r²SCAN", "starting_structure": "a calculated one from the Alexandria database"}, "ground_state": {"method": "r²SCAN", "program": "dft", "energy_above_hull_meV_per_atom": 5, "magnetic_order": "none"}, "notes_on_the_results": {"notes": ["The parameters are for atoms at rest. Velocities are for the γ ray of 77.3 keV. The splitting has the sign of eQVzz, for the ground level's tabulated quadrupole moment Q of +547 mb (Stone, IAEA, INDC(NDS)-0833, 2021).", "At Au the isomer shift comes out as +5.72 mm/s.", "By Löwdin's projections in the DFT code, Au's d orbitals hold 9.50 electrons, and dxy + dx²−y² − (dxz + dyz)/2 − dz² is +0.03, with z along the axis of Vzz. These counts move charge from anions to cations, so they compare only between sites with like neighbours, and to about 0.03 electron. A positive imbalance makes Vzz more positive, but uneven p orbitals, which aren't counted, often outweigh it.", "The isomer shift is against a source in Pt, from the density at the nucleus by a straight line that is fitted to the measured shifts of 12 sites. It misses those by nearly a fifth of their range, so the shift isn't given as a value."]}, "run_times": {"this_property": ["r²SCAN single point with electric field gradients (6 atoms, 3,920 k-points): 36 s on 4 vCPUs (Intel Xeon).", "r²SCAN single point with electric field gradients on a coarser k-mesh as a check (6 atoms, 1,792 k-points): 13 s on 4 vCPUs (Intel Xeon).", "r²SCAN single point (6 atoms, 864 k-points): 9 s on 4 vCPUs (AMD EPYC).", "Together these used 3.9 vCPU-minutes."]}}